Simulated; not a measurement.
{"formula": "FeH2P2O7", "space_group": "C2/c", "property": "relaxed structure and formation energy", "method": {"name": "r²SCAN+U (U = 2.5 eV on Fe)", "program": "dft", "known_error": "On oxides and halides with a U in our tests, it missed measured formation enthalpies by 0.03 eV per atom and volumes by 1% on average. Its competing phases and elements may have used any of our builds. Put on one zero, their energies agreed within 0.13 meV per atom in nine of ten, but about one magnetic run in fifty ended in another state."}, "notes": ["A learned potential took the relaxation's first steps, and DFT finished it. No distortion of lower symmetry was looked for, except any that an order of spins or orbitals brings, so the crystal may be unstable against one.", "The hull is built from a list of measured and predicted phases of these elements, in the same method. Most of those were relaxed by a learned potential and then loosely by DFT, which in a few left the potential's cell as it was.", "The energies of the metals with a U, and of O₂, F₂ and Cl₂, each have a shift that is fitted to measured formation enthalpies.", "A label such as O1 counts that element's sites, in the structure's order.", "The formation energy is relative to Fe's fitted energy, H₂ molecules, black P (measured enthalpies usually start from red P or else from white P, which lies higher) and O₂'s fitted energy.", "Our list of phases has no other structure of this formula, so none was compared.", "Its gap is called direct or indirect in the zone of the magnetic cell, which is twice as large as the crystal's primitive cell and folds its bands.", "In our tests on oxides, the gap in r²SCAN with a U missed measured ones by 0.5 eV on average, and was about as often too wide as too narrow.", "r²SCAN+U can choose the wrong magnetic order, or give one to a crystal that really has none."], "caution": "Some of these results are doubtful; see the notes after them.", "structure": {"cell": {"a": 7.083, "b": 7.772, "c": 9.314, "beta": 101.14}, "sites": [["Fe", "4a", 0, 0, 0], ["H", "8f", 0.1978, 0.2974, 0.1388], ["P", "8f", 0.1697, 0.3739, 0.6865], ["O", "4e", 0, 0.5341, 0.25], ["O", "8f", 0.0955, 0.216, 0.6046], ["O", "8f", 0.177, 0.1758, 0.1725], ["O", "8f", 0.2486, 0.0138, 0.8945]], "relaxed_in": "r²SCAN+U (U = 2.5 eV on Fe)", "before_relaxation": {"source": "a guess, made by putting other elements into another crystal's structure, and relaxing or resizing it with learned potentials", "space_group": "C2/c", "cell": {"a": 7.105, "b": 7.779, "c": 9.406, "beta": 100.62}, "sites": [["Fe", "4a", 0, 0, 0], ["H", "8f", 0.1989, 0.3077, 0.1392], ["P", "8f", 0.1712, 0.3649, 0.6886], ["O", "4e", 0, 0.5443, 0.25], ["O", "8f", 0.0978, 0.2065, 0.6083], ["O", "8f", 0.1788, 0.1854, 0.1724], ["O", "8f", 0.2493, 0.0038, 0.8936]]}}, "values": {"formation_energy_eV_per_atom": -2.018, "energy_above_hull_meV_per_atom": 0, "band_gap_eV": 3.64, "gap_is_direct": true, "least_direct_gap_eV": 3.64, "density_g_per_cm3": 3.06, "volume_Å3_per_atom": 10.48, "magnetic_order": "antiferromagnetic", "kind_of_order_is_decided_in_this_method": true, "net_moment_μB_per_formula_unit": 0.0, "dimensions_of_bonding": 3, "is_polar": false, "nearest_neighbours_Å": {"H–O": 1.02, "P–O": 1.49, "Fe–O": 1.99}, "neighbours": {"Fe": "6 O (2 at 1.99, 2 at 2.18 and 2 at 2.29 Å) [FeO₆ octahedron, uneven bonds, angles 85 to 95°]", "H": "1 O at 1.02 Å, facing 1 O at 1.56 Å (O–H···O 172°)", "P": "4 O at 1.49 to 1.61 Å", "O1": "2 P at 1.61 Å (127° apart)", "O2 and O4": "1 P at 1.49 to 1.50 Å and 1 Fe at 1.99 to 2.18 Å (P–O–Fe 128 to 178°)", "O3": "1 H at 1.02 Å, 1 P at 1.58 Å and 1 Fe at 2.29 Å (P–O–Fe 129°)"}, "lowest_mixture_of_other_formulas": [{"formula": "Fe(H3PO4)2(H2PO4)2", "space_group": "P-1", "share_of_atoms": 0.517, "formation_energy_eV_per_atom": -1.762, "structure_is_by_analogy": true}, {"formula": "FeP2O6", "space_group": "C2/c", "share_of_atoms": 0.3, "formation_energy_eV_per_atom": -2.291, "structure_is_from": "the Materials Project"}, {"formula": "Fe2P2O7", "space_group": "P2_1/c", "share_of_atoms": 0.183, "formation_energy_eV_per_atom": -2.231, "structure_is_from": "the Materials Project"}], "energy_above_that_mixture_meV_per_atom": -11}, "notes_on_the_results": {"notes": ["Through its 6 O, Fe shares corners with 6 P. Through its 4 O, P shares corners with 3 Fe and 1 P (P–O–P 127°).", "The relaxed crystal is itself among the listed phases, one built by analogy with a form of MnH₂P₂O₇.", "Occupations of the d shells' natural orbitals, out of 1 for each spin, with U = 2.5 eV on Fe: Fe, majority 1.00 × 3, 0.99 × 2 and minority 0.99, 0.10, 0.05, 0.03 × 2.", "The electrons with a U may settle in several states, and this is the lowest that a search found in this cell."]}, "run_times": {"relaxation_and_ground_state": ["The learned potential PET-OMat, first guess at the structure, which DFT may not use (24 atoms): 11 s on 4 vCPUs (AMD EPYC).", "r²SCAN+U single point, 18 runs (spin-polarised): from 5 s (24 atoms, 45 k-points) to 32 s (48 atoms, 72 k-points) on 16 vCPUs, summing to 4.4 min.", "r²SCAN+U single point, 3 runs (24 atoms): from 12 s (45 k-points, light settings) to 34 s (45 k-points, spin-polarised) on 4 vCPUs (Intel Xeon), summing to 73 s.", "r²SCAN+U search for the lowest filling of the orbitals, 2 runs (spin-polarised, light settings): 33 s (48 atoms, 6 k-points) and 84 s (24 atoms, 12 k-points) on 4 vCPUs (Intel Xeon).", "r²SCAN+U relaxation (24 atoms, 45 k-points, spin-polarised, 7 steps): 20 s on 16 vCPUs (Intel Xeon).", "r²SCAN+U single point with band energies, 2 runs (48 atoms, 72 k-points, spin-polarised): 56 s (bands at 26 k-points) and 95 s (bands at 74 k-points) on 16 vCPUs (Intel Xeon).", "Together these used 2.1 vCPU-hours."]}}